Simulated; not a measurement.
{"formula": "Ba3SiSe5", "space_group": "Pnma", "property": "electric field gradients and quadrupole couplings", "method": {"name": "r²SCAN+rVV10", "program": "dft", "known_error": "In our tests on 74 crystals, 83 quadrupole couplings of various elements lay typically 10% from the measured ones, and within 25% four times in five, though small ones can be far off."}, "notes": ["The gradients are for atoms at rest. Vzz is the tensor's principal value of largest size. A coupling is the size of eQVzz/h, for the isotope's tabulated quadrupole moment Q (Stone, IAEA, INDC(NDS)-0833, 2021). A site's number counts its element's sites in the structure's order.", "The remaining notes are on the crystal's structure and ground state.", "The gap in r²SCAN+rVV10 is typically 20 to 30% too narrow, by our tests."], "caution": "Some of these results are doubtful; see the notes after them.", "structure": {"cell": {"a": 12.406, "b": 9.864, "c": 8.888}, "sites": [["Ba", "4c", 0.02, 0.25, 0.1125], ["Ba", "8d", 0.1819, 0.017, 0.5742], ["Si", "4c", 0.3996, 0.25, 0.8066], ["Se", "4c", 0.219, 0.25, 0.8482], ["Se", "4c", 0.2647, 0.25, 0.3157], ["Se", "4c", 0.498, 0.25, 0.0189], ["Se", "8d", 0.0558, 0.561, 0.1809]], "relaxed_in": "r²SCAN+rVV10", "starting_structure": "a calculated one from the Open Quantum Materials Database"}, "values": {"sites": {"Ba1": {"Vzz_1e21_V_per_m2": -4.04, "asymmetry": 0.3, "Vzz_axis": "towards a neighbouring Se", "isotope": "137Ba", "quadrupole_coupling_size_MHz": 23.1, "highest_NQR_line_MHz": 11.7}, "Ba2": {"Vzz_1e21_V_per_m2": -6.4, "asymmetry": 0.44, "Vzz_axis": "at 39° to its shortest bond (to Se)", "isotope": "137Ba", "quadrupole_coupling_size_MHz": 36.5, "highest_NQR_line_MHz": 18.8}, "Si": {"Vzz_1e21_V_per_m2": 0.31, "asymmetry": 0.79}, "Se1": {"Vzz_1e21_V_per_m2": 23.3, "asymmetry": 0.05}, "Se2": {"Vzz_1e21_V_per_m2": 4.0, "asymmetry": 0.97}, "Se3": {"Vzz_1e21_V_per_m2": 23.9, "asymmetry": 0.15}, "Se4": {"Vzz_1e21_V_per_m2": 23.5, "asymmetry": 0.06}}}, "ground_state": {"method": "r²SCAN+rVV10", "program": "dft", "energy_above_hull_meV_per_atom": 0, "magnetic_order": "none"}, "notes_on_the_results": {"notes": ["Where the asymmetry is near 1, Vzz's sign and axis say little."]}, "run_times": {"this_property": ["r²SCAN+rVV10 single point with electric field gradients (36 atoms, 36 k-points): 21 s on 16 vCPUs (AMD EPYC)."]}}